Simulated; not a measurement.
{"formula": "CrSiPO", "space_group": "P4/nmm", "property": "orbital make-up of the electronic states", "method": {"name": "r²SCAN, with Löwdin's projections of the states", "program": "our DFT code", "known_error": "In our tests on 61 crystals, our DFT code and VASP agreed within 0.05 eV on a centre and 1 point on a share nine times in ten, but another choice of orbitals often changes a share by 10 to 60% of itself, and typically moves a centre by 0.1 eV, or by 0.3 for an early metal's d and 0.7 for a metal's p."}, "notes": ["Our DFT code projects the states on free atoms' orbitals, made orthogonal by Löwdin's method, and our own script averages over energy, so counts and shares are approximate.", "A shell's centre is the mean energy of the middle 80% of its filled states, over all its element's atoms, and its marks are the means around their 10% and 90% points. Its count includes its share of the bonds, so a formally empty shell has one too.", "What a shell has below the lowest energy that is counted, as in the 2s bands of N, O and F, is left out, so its count can be short.", "Energies are from the Fermi level, and states are counted down to −12 eV. A shell may have gaps between its marks, so its centre is a mean and needn't be a level. Weight in a distant band can pull a mark far out, and the centre too.", "Densities of states are of both spins, and are converged to about 5%, except beside narrow peaks and in dips. Those at the Fermi level are averaged over about 0.1 eV, so beside a steep edge they take in its tail.", "The rest of the states lies in shells that aren't named, such as most elements' outer s, or in no orbital, as between the atoms. Most metals' empty p shells aren't projected on, so their neighbours' counts and shares take in part of that weight.", "The remaining notes are on the crystal's structure and ground state.", "r²SCAN can give a metal moments that are too large, or that the real one lacks, and can choose the wrong order."], "caution": "The crystal's structure or ground state is in some doubt; see the notes after the results.", "structure": {"origin_choice": 2, "cell": {"a": 4.035, "c": 8.006}, "sites": [["Cr", "2c", 0.25, 0.25, 0.5314], ["Si", "2a", 0.75, 0.25, 0], ["P", "2c", 0.25, 0.25, 0.8554], ["O", "2b", 0.75, 0.25, 0.5]], "relaxed_in": "r²SCAN", "starting_structure": "a calculated one from the Open Quantum Materials Database"}, "values": {"filled_shells": {"Cr 3d": {"electrons_per_atom": 4.4, "centre_eV": -2.29, "lower_mark_eV": -5.9, "upper_mark_eV": -0.7}, "Si 3p": {"electrons_per_atom": 1.9, "centre_eV": -4.67, "lower_mark_eV": -8.1, "upper_mark_eV": -0.7}, "P 3p": {"electrons_per_atom": 3.4, "centre_eV": -5.21, "lower_mark_eV": -8.7, "upper_mark_eV": -3.0}, "O 2p": {"electrons_per_atom": 5.1, "centre_eV": -5.29, "lower_mark_eV": -6.8, "upper_mark_eV": -2.6}}, "states_at_the_fermi_level_per_eV_per_atom": 0.17, "mean_states_per_eV_per_atom_in_ranges_from_the_fermi_level": {"−1.5 to 0 eV": 0.58, "−0.3 to 0 eV": 0.29, "0 to 0.3 eV": 0.16, "0 to 1.5 eV": 0.32}, "shares_at_the_fermi_level_percent": {"Si 3p": 35, "Cr 3d": 23, "P 3p": 11, "O 2p": 3, "the rest": 27}, "states_at_the_fermi_level_per_eV_per_atom_of_its_element": {"Cr 3d": 0.16, "Si 3p": 0.24, "P 3p": 0.076, "O 2p": 0.021}}, "ground_state": {"method": "r²SCAN", "program": "our DFT code", "energy_above_hull_meV_per_atom": 685, "magnetic_order": "antiferromagnetic"}, "notes_on_the_results": {"notes": ["Within 1.5 eV of the Fermi level the density of states, per eV and atom and averaged over about 0.1 eV, is highest (0.97) at −1.10 eV. It stays above half of that from −1.78 to −0.78 eV, which reaches beyond those 1.5 eV. Within 1.5 eV of the Fermi level it is lowest (0.13) at +0.10 eV.", "The remaining notes are on the crystal's structure and ground state.", "The crystal's relaxation moved far from the starting structure.", "Another structure of this formula, one from OQMD in space group Pmc2_1, lies 292 meV per atom below the crystal.", "In its magnetic order, a distortion strains the crystal by up to 0.4%, which is averaged out in the structure that is given."]}, "run_times": {"this_property": ["Our DFT code, r²SCAN single point with density of states (32 atoms, 96 k-points, 588-point k-mesh for the density of states, spin-polarised): 3.1 min on 16 vCPUs (AMD EPYC)."]}}